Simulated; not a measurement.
{"reaction": "[Cu(H₂O)₆]²⁺ + C₅H₇NO₄²⁻ ⇌ [Cu(C₅H₇NO₄)(H₂O)₃] + 3 H₂O", "what": "Binding of C₅H₇NO₄²⁻, to give Cu(II) with 1 × L-glutamate, at a net charge of 0", "ligand": {"name": "L-glutamate", "as_a_neutral_molecule": "C₅H₉NO₄", "SMILES_without_its_movable_protons,_and_with_its_donors_numbered": "[NH2:1][C@@H](CCC([O-:4])=[O:5])C([O-:2])=[O:3]"}, "about": "An equilibrium in water at 25 °C and infinite dilution, of the sort that decides what wet etches, cleans and polishes dissolve and keep in solution. A complex here has one central atom, and is given in its lowest form found, with whatever number of bound waters that has. Ions and ligands are crossed to fill series, so many of these species would really precipitate, polymerise or react further, or form too slowly to be seen, and none of that is considered.", "series": ["Binding of C₅H₇NO₄²⁻, to give M(II) with 1 × L-glutamate, at a net charge of 0", "Binding of L, with a charge of −2, to give Cu(II) with 1 × L, at a net charge of 0", "Binding of C₅H₇NO₄²⁻, to give Cu(II) with n × L-glutamate, at a net charge of +2 − 2n"], "method": {"solvent": "There are two models of the water, both inside a continuum. The fuller one gives each solute 12 explicit outer waters, beyond any that are bound to its centre. The other has no outer waters. The continuum has no hydrogen bonds, and hydrates small or highly charged ions too weakly, so without outer waters a reaction that neutralises charge is often too favourable by many powers of ten.", "structures": "The learned potential OrbMol-v2, with a cheap continuum and corrections from DFT, searched the number of bound waters, the donors, the protons' places, the shape and the conformation. The lowest forms were then relaxed in B3LYP-D4 by PySCF, in C-PCM water with SMD's radii, with def2-SVP on H to F, def2-TZVP on heavier atoms (less the main groups' f functions), and diffuse functions on N, chalcogens and halogens. They were ranked by their free energy in ωB97M-V, the main method, less 8 kJ/mol for each bound water, which is our estimate of its gain from outer waters. The lowest was given outer waters, as were any close second and any likely form with one or two more bound waters, which may last only among outer ones. The lowest of those was then taken, by that method and the potential's vibrations, or by DFT's own where those were in doubt. It's used in every method. The model with no outer waters uses the form from which that cluster was begun, which needn't be its own lowest. Except under its clusters, a species is described below as it is with no outer waters.", "outer_waters": "The learned potential searched about 250 arrangements of the outer waters on that form, and B3LYP-D4 relaxed the whole of the likeliest cluster in which the solute keeps its protons and ligands. Its vibrations are from one-sided differences of DFT's forces, less the potential's estimate of their anharmonic error. A solute X has the chemical potential of X(H₂O)₁₂, less that of (H₂O)₁₂ at a twelfth of the liquid's concentration. One minimum so stands for the liquid's many arrangements. Bound waters may come off as it relaxes, which leaves more than 12 outer ones, and those further ones are subtracted at water's own chemical potential. The solute's conformation isn't searched again among the waters, so it may keep an inner hydrogen bond that they would really open. A free ligand, or an ion with only water's ligands, usually has the mean of two or three independent searches. Any CCSD(T) value with outer waters is ωB97M-V's, plus what CCSD(T) changes in the reaction without them, in which each proton is for this counted as H₃O⁺ less H₂O. There is none if a species has another form among the waters.", "free_energies": "All methods share the terms for nuclear motion: a rigid rotor with B3LYP-D4's unscaled harmonic vibrations, from differences of its forces, with Grimme's free-rotor entropy for modes under about 100 cm⁻¹. Small imaginary wavenumbers, which waters' nearly free turns often give, count as real. The terms include the spin's multiplicity and the symmetry number, which for a complex and its clusters is that of its donors on the nearest ideal polyhedron, halved if it's chiral and its ligand isn't. A linear complex has the whole molecule's, if that is larger. Other forms, conformers and orbital degeneracy aren't counted. Solutes are at 1 mol/L, and water is the pure liquid.", "energies": "Final energies are single points by PySCF, in the def2-TZVPD basis with density fitting, in SMD's continuum of water at 25 °C, with SMD18's radii for Br and I and at least 2 Å for each metal. Elements past Kr have def2's scalar-relativistic core potentials, and there is no other relativity, no spin–orbit coupling and no counterpoise correction. The second continuum is C-PCM, with 1.2 times the van der Waals radii (1.32 Å for H, and at least 2.4 Å for metals) and no surface tensions. The values in a vacuum are on the same structures. There most ions with two or more negative charges don't bind their last electrons, which only the basis holds in. Open shells are unrestricted. Several fillings of the centre's open shell were tried where its levels lie close.", "water": "With outer waters, a water molecule's chemical potential is the step from (H₂O)₁₂ to (H₂O)₁₃, by the means of about 16 searches of each. Without them, it's that of one molecule in the continuum, at 55.34 mol/L.", "properties": "Charges, spins and Wiberg's bond orders are of ωB97M-V's orbitals in SMD, in intrinsic atomic orbitals that are built on the free atoms' Hartree–Fock orbitals. The frontier levels are that calculation's too, where the lowest empty one is often a diffuse state, and the dipole is about the centre of mass.", "tests": "Of 464 species that were searched again with twice the starts, 13 came out over 14 kJ/mol lower with outer waters, which is 2.5 powers of ten in a constant, and 13 as much higher. The largest fall was 25 kJ/mol. Of 925 searches of outer waters on ions that had several, 1 ended over 25 kJ/mol above their middle one, or the lower of two. Such a stray is left out, but wouldn't be noticed in a complex with a ligand, which nearly always has only one. In 189 reactions with no outer waters, ωB97M-V/def2-QZVPPD was 2.9 kJ/mol from the main method on average (4.2% of their free energies' mean size). In 189 reactions with no outer waters, ωB97M-V by Psi4 was 0.9 kJ/mol from the main method on average (1.3% of their free energies' mean size).", "runs": "The runs below include those on rival forms, whose warnings needn't apply to the forms that are used."}, "results": [{"model": "with 12 outer waters", "equation": "[Cu(H₂O)₆]²⁺ + C₅H₇NO₄²⁻ ⇌ [Cu(C₅H₇NO₄)(H₂O)₃] + 3 H₂O", "known_error": "Against 553 binding constants that were measured, or follow from measured constants, ωB97M-V's values with 12 outer waters were 2.5 powers of ten off on average (50% of their mean size), with a mean error of +1.8. The other methods' average misses were: PBE0-D3(BJ) 3.3, r²SCAN-D4 2.9, CCSD(T) 2.5 (on 131). Between like-charged cases that differ only in the ion or the ligand, the 2741 changes were off by 67% of their measured mean size, and 92% of the 1754 of a power of ten or more had the right sign. Within one oxidation state, the 2708 changes were off by 67% of their measured mean size, and 92% of the 1736 of a power of ten or more had the right sign. The check of ωB97M-V, whose marks were 2 powers of ten, 50% and 85%, was missed. For the 172 with a ligand that we class, like this one, as binding by two donors, the mean error was +2.3, with a standard deviation of 1.8. For the 77 with this case's charges, the mean error was +2.1, with a standard deviation of 2.1. For the 59 with this ion, the mean error was +2.8, with a standard deviation of 2.0. For the 4 with this ligand, the mean error was +2.7.", "scatter": "Independent searches of one solute's outer waters scatter by about 6 kJ/mol, which here is a standard deviation of about 1.3 in the value.", "log₁₀ K of binding": {"ωB97M-V": 10.1, "PBE0-D3(BJ)": 12.2, "r²SCAN-D4": 11.9}, "agreement": "The 3 methods agree in sign, and span 2.1, or 21% of ωB97M-V's value. They share the structures and the model of the water, whose errors aren't in that spread."}, {"model": "with no outer waters", "equation": "[Cu(H₂O)₆]²⁺ + C₅H₇NO₄²⁻ ⇌ [Cu(C₅H₇NO₄)(H₂O)₃] + 3 H₂O", "known_error": "Against 553 binding constants that were measured, or follow from measured constants, ωB97M-V's values with no outer waters were 9.3 powers of ten off on average (185% of their mean size), with a mean error of +9.3. The other methods' average misses were: PBE0-D3(BJ) 10.0, r²SCAN-D4 10.1, LC-ωPBE-D3(BJ) 10.4, CCSD(T) 9.1 (on 188). Between like-charged cases that differ only in the ion or the ligand, the 2741 changes were off by 121% of their measured mean size, and 93% of the 1754 of a power of ten or more had the right sign. Within one oxidation state, the 2708 changes were off by 120% of their measured mean size, and 93% of the 1736 of a power of ten or more had the right sign. The check of ωB97M-V, whose marks were 2 powers of ten, 50% and 85%, was missed. For the 172 with a ligand that we class, like this one, as binding by two donors, the mean error was +9.8, with a standard deviation of 4.6. For the 77 with this case's charges, the mean error was +10.2, with a standard deviation of 3.4. For the 59 with this ion, the mean error was +9.6, with a standard deviation of 5.4. For the 4 with this ligand, the mean error was +13.5.", "log₁₀ K of binding": {"ωB97M-V": 22.9, "PBE0-D3(BJ)": 25.1, "r²SCAN-D4": 26.1, "LC-ωPBE-D3(BJ)": 26.3}, "agreement": "The 4 methods agree in sign, and span 3.4, or 15% of ωB97M-V's value. They share the structures and the model of the water, whose errors aren't in that spread.", "in_another_continuum": {"ωB97M-V in C-PCM": 31.0}}], "free_energy's_parts_kJ_per_mol": {"ωB97M-V energy in a vacuum": -1627.9, "ωB97M-V SMD solvation": 1516.6, "B3LYP-D4 nuclear motion, with spin and symmetry": -19.1, "total with no outer waters": -130.5, "ωB97M-V change to the model with outer waters": 72.8, "total with 12 outer waters": -57.7}, "species": [{"species": "[Cu(H₂O)₆]²⁺", "spin": "doublet", "spins_tried": ["doublet"], "ωB97M-V_⟨S²⟩": 0.751, "coordination_number": 6, "shape": "octahedral", "bonds_to_the_centre": [{"donor": "H₂O", "B3LYP-D4_lengths_Å": [2.022, 2.025, 2.027, 2.028, 2.302, 2.309], "ωB97M-V_bond_orders": [0.18, 0.18, 0.18, 0.18, 0.07, 0.07]}], "ωB97M-V_charges_e": {"Cu": 1.49, "H₂O, on average": 0.09}, "ωB97M-V_spin_on_the_centre": 0.81, "most_positive_proton": {"on": "O", "ωB97M-V_charge_e": 0.442, "B3LYP-D4_bond_length_Å": 0.973}, "ωB97M-V_levels_eV": {"highest filled": -11.1, "lowest empty": -1.126}, "ωB97M-V_dipole_D": 3.8, "ωB97M-V_SMD_solvation_energy_kJ_per_mol": -919.8, "B3LYP-D4_zero_point_energy_kJ_per_mol": 385.2, "B3LYP-D4_symmetric_stretch_of_the_bonds_to_the_centre_cm⁻¹": 373, "symmetry_number": 24, "searched": {"relaxations by the learned potential": 264, "constitutions ranked by DFT": 8, "forms that DFT began to relax": 6}, "other_forms": [{"form": "[Cu(H₂O)₅]²⁺", "spin": "doublet", "shape": "square pyramidal", "donors": {"H₂O": 5}, "free_energy_above_it_with_no_outer_waters_kJ_per_mol": {"ωB97M-V": 5.5, "PBE0-D3(BJ)": 2.9, "r²SCAN-D4": 5.8, "LC-ωPBE-D3(BJ)": -0.2}}, {"form": "[Cu(H₂O)₄]²⁺", "spin": "doublet", "shape": "square planar", "donors": {"H₂O": 4}, "free_energy_above_it_with_no_outer_waters_kJ_per_mol": {"ωB97M-V": 33.1, "PBE0-D3(BJ)": 29.0, "r²SCAN-D4": 35.6, "LC-ωPBE-D3(BJ)": 23.6}}], "its_clusters_with_outer_waters": [{"hydrogen_bonds_given_to_the_outer_waters": 12, "hydrogen_bonds_taken_from_them": 5, "ωB97M-V_charge_on_them_e": 0.58, "B3LYP-D4_bonds_to_the_centre_Å": {"H₂O": [2.018, 2.023, 2.03, 2.035, 2.403, 2.435]}, "ωB97M-V_chemical_potential_less_that_with_no_outer_waters_kJ_per_mol": -25.5}, {"hydrogen_bonds_given_to_the_outer_waters": 12, "hydrogen_bonds_taken_from_them": 4, "ωB97M-V_charge_on_them_e": 0.6, "B3LYP-D4_bonds_to_the_centre_Å": {"H₂O": [1.963, 1.994, 2.066, 2.082, 2.33, 2.508]}, "ωB97M-V_chemical_potential_less_that_with_no_outer_waters_kJ_per_mol": -27.8}, {"hydrogen_bonds_given_to_the_outer_waters": 12, "hydrogen_bonds_taken_from_them": 4, "ωB97M-V_charge_on_them_e": 0.62, "B3LYP-D4_bonds_to_the_centre_Å": {"H₂O": [2.004, 2.019, 2.022, 2.033, 2.425, 2.428]}, "ωB97M-V_chemical_potential_less_that_with_no_outer_waters_kJ_per_mol": -25.9}]}, {"species": "C₅H₇NO₄²⁻", "spin": "singlet", "most_positive_proton": {"on": "N", "ωB97M-V_charge_e": 0.292, "B3LYP-D4_bond_length_Å": 1.022}, "ωB97M-V_most_negative_donor's_charge_e": -0.79, "ωB97M-V_levels_eV": {"highest filled": -8.97, "lowest empty": 1.193}, "ωB97M-V_dipole_D": 11.01, "ωB97M-V_SMD_solvation_energy_kJ_per_mol": -866.5, "B3LYP-D4_zero_point_energy_kJ_per_mol": 330.0, "symmetry_number": 1, "searched": {"relaxations by the learned potential": 220, "constitutions ranked by DFT": 1, "forms that DFT began to relax": 5}, "its_clusters_with_outer_waters": [{"hydrogen_bonds_given_to_the_outer_waters": 0, "hydrogen_bonds_taken_from_them": 9, "ωB97M-V_charge_on_them_e": -0.71, "ωB97M-V_chemical_potential_less_that_with_no_outer_waters_kJ_per_mol": -39.1}, {"hydrogen_bonds_given_to_the_outer_waters": 1, "hydrogen_bonds_taken_from_them": 10, "ωB97M-V_charge_on_them_e": -0.72, "ωB97M-V_chemical_potential_less_that_with_no_outer_waters_kJ_per_mol": -47.2}, {"hydrogen_bonds_given_to_the_outer_waters": 1, "hydrogen_bonds_taken_from_them": 10, "ωB97M-V_charge_on_them_e": -0.74, "ωB97M-V_chemical_potential_less_that_with_no_outer_waters_kJ_per_mol": -45.8}]}, {"species": "[Cu(C₅H₇NO₄)(H₂O)₃]", "spin": "doublet", "spins_tried": ["doublet"], "ωB97M-V_⟨S²⟩": 0.752, "coordination_number": 5, "shape": "square pyramidal", "opposite_each_other": ["H₂O and amine N of C₅H₇NO₄", "H₂O and carboxyl O (like atom 2) of C₅H₇NO₄"], "bonds_to_the_centre": [{"donor": "carboxyl O (like atom 2) of C₅H₇NO₄", "B3LYP-D4_lengths_Å": [1.963], "ωB97M-V_bond_orders": [0.25]}, {"donor": "amine N of C₅H₇NO₄", "B3LYP-D4_lengths_Å": [2.004], "ωB97M-V_bond_orders": [0.26]}, {"donor": "H₂O", "B3LYP-D4_lengths_Å": [2.041, 2.065, 2.221], "ωB97M-V_bond_orders": [0.17, 0.15, 0.08]}], "ωB97M-V_charges_e": {"Cu": 1.39, "C₅H₇NO₄": -1.49, "H₂O, on average": 0.03}, "ωB97M-V_spin_on_the_centre": 0.72, "most_positive_proton": {"on": "O", "ωB97M-V_charge_e": 0.43, "B3LYP-D4_bond_length_Å": 0.971}, "ωB97M-V_levels_eV": {"highest filled": -9.882, "lowest empty": -0.6}, "ωB97M-V_dipole_D": 11.8, "ωB97M-V_SMD_solvation_energy_kJ_per_mol": -177.3, "B3LYP-D4_zero_point_energy_kJ_per_mol": 538.7, "symmetry_number": 1, "searched": {"relaxations by the learned potential": 264, "constitutions ranked by DFT": 32, "forms that DFT began to relax": 9}, "other_forms": [{"form": "[Cu(C₅H₇NO₄)(H₂O)₂]", "spin": "doublet", "shape": "square pyramidal", "donors": {"amine N of C₅H₇NO₄": 1, "carboxyl O (like atom 4) of C₅H₇NO₄": 1, "carboxyl O (like atom 2) of C₅H₇NO₄": 1, "H₂O": 2}, "free_energy_above_it_with_no_outer_waters_kJ_per_mol": {"ωB97M-V": 1.3, "PBE0-D3(BJ)": 3.8, "r²SCAN-D4": 6.1, "LC-ωPBE-D3(BJ)": -0.3}}, {"form": "[Cu(C₅H₇NO₄)(H₂O)]", "spin": "doublet", "shape": "square planar", "donors": {"amine N of C₅H₇NO₄": 1, "carboxyl O (like atom 4) of C₅H₇NO₄": 1, "carboxyl O (like atom 2) of C₅H₇NO₄": 1, "H₂O": 1}, "free_energy_above_it_with_no_outer_waters_kJ_per_mol": {"ωB97M-V": 2.8, "PBE0-D3(BJ)": 1.1, "r²SCAN-D4": 7.5, "LC-ωPBE-D3(BJ)": -6.2}}], "B3LYP-D4_harmonic_wavenumbers_cm⁻¹": "41 60 66 89 97 107 119 138 154 170 175 205 220 242 261 270 282 327 351 360 372 377 419 447 474 477 514 569 594 619 637 676 683 695 797 823 865 882 924 931 974 1027 1041 1088 1117 1167 1201 1257 1312 1345 1350 1371 1396 1412 1427 1445 1526 1574 1577 1593 1612 1654 3042 3061 3090 3099 3114 3177 3311 3475 3548 3760 3783 3786 3835", "B3LYP-D4_atoms_Å": "Cu 0.000 0.000 0.000; N -1.048 1.549 0.720; C -0.105 2.507 1.346; C 0.056 2.280 2.864; C 0.868 1.062 3.321; C 0.289 -0.323 3.029; O 1.104 -1.265 2.800; O -0.970 -0.469 3.025; C 1.243 2.406 0.616; O 1.439 1.333 -0.075; O 2.081 3.307 0.732; H -1.769 1.250 1.382; H -1.526 1.988 -0.072; H -0.482 3.531 1.207; H 0.547 3.179 3.264; H -0.953 2.256 3.305; H 0.969 1.118 4.419; H 1.894 1.099 2.924; O -1.466 -1.305 0.560; O 1.353 -1.554 0.132; O -0.435 -0.157 -2.172; H 0.343 -0.015 -2.736; H 2.233 -1.288 -0.179; H -1.232 -2.228 0.373; H -1.438 -1.210 1.555; H 1.428 -1.620 1.121; H -0.783 -1.021 -2.443", "its_clusters_with_outer_waters": [{"hydrogen_bonds_given_to_the_outer_waters": 6, "hydrogen_bonds_taken_from_them": 8, "ωB97M-V_charge_on_them_e": -0.09, "B3LYP-D4_bonds_to_the_centre_Å": {"carboxyl O (like atom 2) of C₅H₇NO₄": [1.969], "amine N of C₅H₇NO₄": [2.018], "H₂O": [1.99, 2.086, 2.387]}, "ωB97M-V_chemical_potential_less_that_with_no_outer_waters_kJ_per_mol": -24.8}], "the_first_cluster's_B3LYP-D4_atoms_Å": "Cu 0.000 0.000 0.000; N -0.977 1.524 0.893; C 0.004 2.563 1.299; C 0.568 2.353 2.728; C 1.801 1.452 2.886; C 1.662 -0.005 2.469; O 2.685 -0.621 2.056; O 0.513 -0.542 2.543; C 1.146 2.527 0.287; O 1.377 1.387 -0.236; O 1.843 3.533 0.041; H -1.552 1.228 1.683; H -1.596 1.915 0.173; H -0.479 3.549 1.266; H 0.844 3.346 3.108; H -0.256 1.998 3.364; H 2.069 1.432 3.957; H 2.673 1.879 2.369; O -1.435 -1.376 0.095; O 1.530 -1.343 -0.453; O -0.355 0.328 -2.337; H 0.555 0.196 -2.679; H 1.983 -0.932 -1.236; H -1.154 -2.302 0.377; H -2.188 -1.125 0.707; H 2.137 -1.217 0.312; H -0.899 -0.434 -2.640; O 1.413 5.899 1.398; H 1.302 6.574 0.713; H 1.544 5.057 0.900; O 2.408 -0.018 -2.656; H 2.923 -0.414 -3.374; H 2.814 0.869 -2.481; O -2.028 -1.847 -2.577; H -1.986 -1.744 -1.599; H -2.940 -1.625 -2.818; O 2.897 -3.417 2.232; H 2.600 -3.748 1.360; H 2.830 -2.436 2.153; O 0.293 -3.121 3.234; H 1.206 -3.453 3.086; H 0.368 -2.169 2.954; O -3.360 -0.667 1.773; H -2.857 -0.541 2.625; H -3.998 -1.373 1.951; O -1.807 -0.255 3.942; H -1.759 -1.078 4.479; H -0.940 -0.228 3.470; O -1.417 -2.680 5.321; H -2.154 -3.305 5.248; H -0.762 -2.977 4.643; O -1.641 2.703 -1.772; H -2.450 2.767 -2.300; H -1.195 1.883 -2.088; O -0.830 -3.830 0.843; H -0.493 -3.665 1.759; H -0.022 -4.087 0.348; O 3.479 2.480 -2.093; H 3.454 3.115 -2.825; H 2.944 2.893 -1.377; O 1.688 -4.095 -0.301; H 2.030 -4.571 -1.073; H 1.659 -3.145 -0.555"}], "run_times": ["a search by a learned potential (OrbMol-v2, with a cheap continuum), with single points by B3LYP-D4 in C-PCM water in PySCF, 2 runs (3 to 19 atoms): 18 to 197 s each on 8 vCPUs (AMD EPYC).", "relaxation of the likeliest forms by B3LYP-D4 in C-PCM water, in PySCF, 2 runs (17 to 19 atoms): 288 to 597 s each on 8 vCPUs (AMD EPYC).", "a search by a learned potential (OrbMol-v2, with a cheap continuum), with single points and forces by B3LYP-D4 in C-PCM water in PySCF (19 atoms): 230 s on 8 vCPUs (AMD EPYC).", "relaxation of the likeliest forms by B3LYP-D4 in C-PCM water, in PySCF (3 atoms): 17 s on 4 vCPUs (AMD EPYC).", "vibrations by B3LYP-D4 in C-PCM water, in PySCF (3 atoms): 5 s on 4 vCPUs (AMD EPYC).", "def2-TZVPD single points in PySCF, in four functionals in SMD water, and in ωB97M-V also in C-PCM and a vacuum, 11 runs (3 to 24 atoms): 11 to 2,012 s each on 4 vCPUs (AMD EPYC).", "vibrations by B3LYP-D4 in C-PCM water, in PySCF, 7 runs (13 to 27 atoms): 98 to 1,393 s each on 16 vCPUs (AMD EPYC, Intel Xeon).", "a search of outer waters by a learned potential (OrbMol-v2, with a cheap continuum), 7 runs (53 to 63 atoms): 602 to 1,250 s each on 32 vCPUs (AMD EPYC, Intel Xeon).", "relaxation with outer waters by B3LYP-D4 in C-PCM water, in PySCF, 6 runs (53 to 55 atoms): 729 to 1,263 s each on 16 vCPUs (AMD EPYC, Intel Xeon).", "vibrations with outer waters by B3LYP-D4 in C-PCM water, in PySCF, 20 runs (53 to 63 atoms): 1,609 to 4,338 s each on 32 vCPUs (AMD EPYC, Intel Xeon).", "def2-TZVPD single points in PySCF, in three functionals in SMD water, 6 runs (53 to 55 atoms): 1,030 to 1,498 s each on 16 vCPUs (AMD EPYC, Intel Xeon).", "a search by a learned potential (OrbMol-v2, with a cheap continuum), with single points by B3LYP-D4 in C-PCM water in PySCF (17 atoms): 163 s on 16 vCPUs (AMD EPYC).", "a search by a learned potential (OrbMol-v2, with a cheap continuum), with single points and forces by B3LYP-D4 in C-PCM water in PySCF (33 atoms): 1,298 s on 16 vCPUs (AMD EPYC).", "relaxation of the likeliest forms by B3LYP-D4 in C-PCM water, in PySCF (30 atoms): 1,609 s on 16 vCPUs (AMD EPYC).", "def2-TZVPD single points in PySCF, in four functionals in SMD water, and in ωB97M-V also in C-PCM and a vacuum, 2 runs (27 atoms): 1,235 to 1,237 s each on 8 vCPUs (AMD EPYC, Intel Xeon).", "a search for forms with more bound waters by a learned potential (OrbMol-v2, with a cheap continuum), with single points by B3LYP-D4 in C-PCM water in PySCF (30 atoms): 131 s on 8 vCPUs (Intel Xeon).", "relaxation with outer waters by B3LYP-D4 in C-PCM water, in PySCF (63 atoms): 1,484 s on 32 vCPUs (Intel Xeon).", "def2-TZVPD single points in PySCF, in three functionals in SMD water (63 atoms): 1,520 s on 32 vCPUs (AMD EPYC)."]}